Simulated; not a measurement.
{"formula": "LiUNpSe4", "space_group": "Imma", "property": "electric field gradients and quadrupole couplings", "method": {"name": "r²SCAN+rVV10", "program": "dft", "known_error": "These runs use the DFT code's usual PAW data, as the ground state did."}, "notes": ["The gradients are for atoms at rest. Vzz is the tensor's principal value of largest size. A coupling is the size of eQVzz/h, for the isotope's tabulated quadrupole moment Q (Stone, IAEA, INDC(NDS)-0833, 2021). A site's number counts its element's sites in the structure's order.", "Spin–orbit coupling is left out, which can move the gradients at and beside U and Np. In our tests it moved some heavy elements' by next to nothing, and Bi's in Bi₂Se₃ by over half.", "The gradients are those of the magnetic state, whose order, uneven filling of the orbitals or slight distortion can give a site a gradient or an asymmetry that the structure's symmetry forbids. Where it makes a site's atoms differ, the largest is given. An NQR line leaves out the hyperfine field of that order, which would split it.", "The remaining notes are on the crystal's structure and ground state.", "A partly filled 5f shell has several states in r²SCAN, and a calculation can end in one that is up to 0.1 eV per atom above the lowest, with another gap and another ranking of the magnetic orders.", "The ground state's moments on uranium and neptunium are the spins alone, without the orbital moments that spin–orbit coupling brings. The real moments on uranium and neptunium, and their order, may be quite different, or they may vanish.", "r²SCAN puts the filled 5f levels of uranium and neptunium too high and the empty ones too low, which can close a gap, and then makes its magnetic order unreliable.", "r²SCAN+rVV10 can give a metal moments that are too large, or that the real one lacks, and can choose the wrong order."], "caution": "Some of these results are doubtful; see the notes after them.", "values": {"sites": {"Li": {"Vzz_1e21_V_per_m2": -0.01}, "U": {"Vzz_1e21_V_per_m2": null}, "Np": {"Vzz_1e21_V_per_m2": null}, "Se1": {"Vzz_1e21_V_per_m2": 0.98, "asymmetry": 0.28}, "Se2": {"Vzz_1e21_V_per_m2": 1.22, "asymmetry": 0.58}}}, "structure": {"cell": {"a": 8.342, "b": 8.339, "c": 11.743}, "sites": [["Li", "4e", 0, 0.25, 0.6217], ["U", "4c", 0.25, 0.25, 0.25], ["Np", "4a", 0, 0, 0], ["Se", "8h", 0, 0.0149, 0.2479], ["Se", "8i", 0.2427, 0.25, 0.0091]], "relaxed_in": "r²SCAN+rVV10", "starting_structure": "a calculated one from the Alexandria database"}, "ground_state": {"method": "r²SCAN+rVV10", "program": "dft", "energy_above_hull_meV_per_atom": null, "magnetic_order": "ferromagnetic"}, "notes_on_the_results": {"notes": ["In 10²¹ V/m², Vzz comes out as +3.07 (asymmetry 0.23) at U and −7.81 (asymmetry 0.84) at Np. That isn't given as a value, since the f shell may be partly filled, and this calculation can't be relied on for which of its orbitals are filled.", "At Se1 and Se2, a coarser mesh of k-points may change the gradient by up to a quarter, or by 0.04 × 10²¹ V/m² where it is small.", "At Li the asymmetry comes out as 0.86, with Vzz along a, and 7Li's coupling and highest NQR line as 0.0081 and 0.0045 MHz. Only Vzz is given as a value, and it shows only that the gradient is near zero, since in a metal so small a one may be mostly the k-mesh's noise.", "Where the asymmetry is near 1, Vzz's sign and axis say little.", "The remaining notes are on the crystal's structure and ground state.", "We don't give the energy above the hull and the band gap with spin–orbit coupling, which are in doubt."]}, "run_times": {"this_property": ["r²SCAN+rVV10 single point with electric field gradients, 3 runs (14 atoms, 8×8×8 k-mesh, spin-polarised): 2.5 to 9.7 min each on 16 vCPUs (Intel Xeon), summing to 17 min.", "r²SCAN+rVV10 search for the lowest filling of the orbitals with electric field gradients (14 atoms, 8×8×8 k-mesh, spin-polarised): 15 min on 16 vCPUs (Intel Xeon).", "r²SCAN+rVV10 single point with electric field gradients on a coarser k-mesh as a check, 3 runs (14 atoms, 6×6×6 k-mesh, spin-polarised): 94 s to 2.8 min each on 16 vCPUs (Intel Xeon), summing to 6.8 min.", "r²SCAN+rVV10 search for the lowest filling of the orbitals with electric field gradients on a coarser k-mesh as a check (14 atoms, 6×6×6 k-mesh, spin-polarised): 6.2 min on 16 vCPUs (Intel Xeon).", "Together these used 12 vCPU-hours."]}}